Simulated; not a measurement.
{"formula": "Na2Al2Se3S", "space_group": "C2", "property": "refractive index and optical absorption", "method": {"name": "r²SCAN+rVV10 by independent particles, moved to HSE06's gap, without excitons, local fields, phonons or spin–orbit coupling", "program": "dft", "known_error": "In our tests on 54 crystals with direct gaps over 1.2 eV, it missed the refractive index measured below the gap by 3% on average, while Abbe numbers were about a quarter too high, and absorption near the edge was often only half the measured."}, "notes": ["The onsets share the error of HSE06's gap. In our tests on 150 semiconductors to which it gave 1 to 4 eV, HSE06 missed the measured gap by 0.3 eV on average, and was up to about 1 eV too narrow in ionic ones.", "The remaining notes are on the crystal's structure and ground state.", "The gap in r²SCAN+rVV10 is typically 20 to 30% too narrow, by our tests."], "structure": {"cell": {"a": 11.161, "b": 6.575, "c": 6.498, "beta": 124.13}, "sites": [["Na", "4c", 0.1131, 0, 0.8555], ["Al", "4c", 0.1219, 0.5162, 0.3776], ["Se", "2a", 0, 0.325, 0], ["Se", "4c", 0.2502, 0.2656, 0.6936], ["S", "2b", 0, 0.6949, 0.5]], "relaxed_in": "r²SCAN+rVV10", "starting_structure": "a calculated one from the Open Quantum Materials Database"}, "values": {"refractive_index_at_long_wavelengths": 2.11, "electronic_permittivity": 4.43, "refractive_index_at_589_nm": 2.19, "refractive_index_at_589_nm_by_polarisation": {"at 11° from a": 2.15, "along b": 2.21, "at 23° from c": 2.21}, "birefringence_at_long_wavelengths": 0.055, "birefringence_at_589_nm": 0.057, "abbe_number": 19, "onset_of_direct_absorption_at_1_per_μm_eV": 4.05, "onset_above_band_gap_eV": 0.14, "onset_of_direct_absorption_at_10_per_μm_eV": 4.97, "direct_absorption_at_589_nm_per_μm": 0, "efficiency_of_an_ideal_solar_cell_0.5_μm_thick_by_direct_absorption_percent": 0.0}, "ground_state": {"method": "r²SCAN+rVV10", "program": "dft", "energy_above_hull_meV_per_atom": 6, "magnetic_order": "none"}, "notes_on_the_results": {"notes": ["Every transition is moved up by 0.39 eV, which makes the least direct gap 3.91 eV, as in HSE06. That is also its band gap.", "The transition across r²SCAN+rVV10's least direct gap, at Γ, is allowed: its Kane energy 2|p|²/m is 3.67 eV, as a mean over polarisations.", "Some polarisation reaches 1 per μm at 3.93 eV, and at 4.39 eV all of them do, a spread of 0.46 eV. The first polarisation lies nearly perpendicular to the bc plane and the last along b, 90° apart.", "Up to 11 eV, the mean ε₂, smoothed by 0.1 eV, has peaks of 8.5 at 5.6 eV and 8.8 at 6.4 eV."]}, "run_times": {"this_property": ["HSE06 single point with band energies (8 atoms, 3×3×3 k-mesh, bands at 6 k-points): 21 s on 16 vCPUs (Intel Xeon).", "r²SCAN+rVV10 single point with independent-particle optics (8 atoms, 96 k-points, 48-point k-mesh for the optics, 76 bands, k·p interpolation between the k-points): 73 s on 4 vCPUs (Intel Xeon).", "r²SCAN+rVV10 single point with independent-particle optics (8 atoms, 96 k-points, 1 k-point for the optics, 19 empty bands): 28 s on 4 vCPUs (Intel Xeon).", "Together these used 12 vCPU-minutes."]}}